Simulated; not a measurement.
{"material": "amorphous SiO₂/largely crystalline HfO₂ with an oxide layer of 75% La and 25% Ac", "family": "dipole layers between amorphous silica and largely crystalline hafnia", "design": {"dopant": "Ac", "codopant": "La", "share": 75}, "added_cations_1e14_per_cm2": {"Ac": 1.81, "La": 5.44}, "method": "Learned potentials made this structure. NEP89 quenched the two films, and PET-MAD relaxed them, and then, with every mass set to 25 u, melted the middle of the stack at 5000 K, held it at 3200 K for 4.5 ps, cooled it to 1400 K in 9 ps and then to 100 K, and relaxed it. r²SCAN at 500 eV (PAW, Γ point, dipole correction) then relaxed it for up to 12 steps, towards 0.12 eV/Å. Atoms tagged 0 stayed where the potentials put them, and those tagged 2 moved as one body. The undoped stacks' and crystalline oxides' values were calculated beforehand in the DFT code, with the same PAW files. A threshold shift is the vacuum step of a blank, which is the same stack with a layer of HfO₂, less this stack's.", "check_against_measurements": "This method missed its check: for six elements, differences between mean shifts were 0.32 V off, where 0.25 was allowed and predicting no change gives 0.44. That supports a large change's direction, and not its size. The other quantities are unchecked. No measured shift was compared for Ac.", "limits": "There is no silicon channel, gate metal or fixed charge, and the layer was put at the interface by hand. The potentials have no explicit long-range electrostatics. PET-MAD's energies favour large dipoles more than r²SCAN's do, so it probably exaggerates differences between layers. The slab's free faces can set its gap. The melt's height is fixed by an assumed volume for each oxide, which the added thickness mostly repeats.", "note": "This is one small glass. Its step scatters from glass to glass by 0.6 to 1.2 V, depending on the layer, so only the mean of many is a prediction. A state's shares are as the DFT code divides it among the atoms, and another division would give other shares.", "zero_of_the_shifts": "The blank only adds HfO₂ to HfO₂, which should shift nothing, yet its vacuum step lies 0.26 ± 0.05 V from that of the stack with no layer, for an unknown cause. So the zero of these shifts is unsure by about that much, and those from the blank were mostly more negative than the measured ones.", "threshold_shift_of_all_cells_V": {"mean": -0.598, "standard_error": 0.068, "cells": 128, "mean_from_the_stack_with_no_layer": -0.333}, "r2SCAN": {"vacuum_step_hafnia_less_silica_eV": -1.021, "slab_gap_eV": 4.248, "highest_filled_state_shares": {"O": 0.95, "Si": 0.0, "Hf": 0.04, "La": 0.01, "Ac": 0.0}, "lowest_empty_state_shares": {"O": 0.43, "Si": 0.0, "Hf": 0.56, "La": 0.01, "Ac": 0.0}, "threshold_shift_V": -0.07, "largest_force_left_eV_per_angstrom": 0.115, "dopants": {"Ac": {"effective_coordination_number": 5.31, "oxygen_bond_angstrom": 2.497, "share_of_its_oxygens_on_Si": 0.75, "share_of_its_oxygens_on_Hf": 0.25}, "La": {"effective_coordination_number": 5.25, "oxygen_bond_angstrom": 2.431, "share_of_its_oxygens_on_Si": 0.38, "share_of_its_oxygens_on_Hf": 0.66}}, "Si_O_Si_bridges": 42, "oxygens_on_one_Si": 12, "O_O_bonds": 0}, "structure_from_the_learned_potentials": {"cell_angstrom": [10.5, 10.5, 30.0], "elements": "O O O Si O O Si Si O O O O O O Si O O Si Si O O O Si O O Si Si Si Si O O O Si Si O O O O O O O O O Si O Si O O O O O O Si Si Si O Si O Si O Si O O Si O Si Si O O O O O O O Hf Hf O O O Hf O O O Hf O Hf Hf O O O O Hf O Hf O O Hf O Hf O Hf O O Hf O Hf O O O O O O Hf O O O O Hf Hf Hf O O O O O Hf O Hf O O O Hf Hf Hf O O Hf O Hf O O O O O O O O O La Ac O La La O La O Ac O O La O O O La", "tags": "01010100010011000111100111110000001010000111001100110011100000001111001121211112211112222111111121111222212212222111221122211112121121122122112111111111111111111111", "positions_angstrom": [[1.491, 1.993, 8.93], [2.191, 4.358, 10.286], [9.067, 2.102, 5.424], [5.708, 7.265, 14.854], [9.126, 8.83, 7.581], [3.345, 6.117, 12.041], [10.117, 4.784, 8.305], [3.852, 3.66, 6.593], [1.049, 8.034, 7.648], [2.336, 7.109, 9.866], [8.272, 7.332, 5.581], [5.706, 0.946, 8.151], [7.441, 2.104, 9.959], [0.409, 10.094, 9.142], [5.2, 6.271, 7.207], [8.322, 10.027, 5.386], [3.523, 3.583, 8.153], [0.722, 0.935, 9.961], [9.52, 2.694, 13.871], [0.731, 6.242, 11.63], [4.859, 8.544, 14.259], [2.605, 4.09, 5.68], [10.39, 8.672, 8.584], [9.858, 1.578, 10.513], [8.426, 6.396, 11.479], [8.466, 1.941, 11.239], [6.546, 10.224, 11.454], [9.836, 6.366, 10.744], [1.323, 4.971, 6.055], [8.034, 4.657, 5.778], [4.728, 7.453, 6.201], [4.507, 6.543, 8.655], [7.152, 0.854, 8.902], [3.943, 8.838, 6.497], [5.126, 0.507, 11.797], [4.949, 4.838, 6.503], [9.952, 4.957, 9.876], [9.481, 3.463, 7.601], [6.614, 1.457, 5.705], [8.233, 0.871, 7.683], [0.058, 4.29, 5.315], [6.974, 10.061, 9.876], [0.339, 1.782, 13.428], [3.706, 7.811, 9.302], [1.112, 4.947, 7.683], [1.286, 8.006, 6.036], [7.786, 0.675, 12.065], [3.824, 2.298, 10.351], [4.82, 10.1, 6.07], [6.773, 6.34, 7.468], [8.776, 3.068, 12.378], [9.996, 7.716, 9.828], [9.26, 3.594, 5.984], [5.319, 1.043, 6.56], [2.723, 3.061, 9.436], [4.978, 6.849, 16.258], [4.4, 2.037, 11.854], [9.29, 6.03, 7.666], [9.034, 8.709, 5.957], [0.013, 8.662, 5.307], [8.076, 6.075, 6.584], [2.578, 8.879, 5.647], [1.52, 6.485, 5.558], [8.101, 0.973, 6.06], [5.848, 6.026, 13.802], [2.199, 5.849, 10.955], [1.728, 1.114, 12.903], [4.492, 8.332, 10.612], [3.565, 8.89, 8.076], [4.25, 2.17, 6.164], [5.464, 3.049, 12.484], [6.715, 8.854, 12.26], [6.912, 5.369, 23.986], [10.206, 2.354, 18.658], [4.2, 5.606, 24.086], [3.908, 5.01, 20.249], [4.443, 2.125, 15.443], [4.401, 3.363, 18.79], [7.179, 7.719, 15.342], [4.317, 1.704, 24.125], [8.224, 0.255, 24.128], [2.69, 6.61, 20.94], [7.959, 3.847, 20.702], [9.412, 8.876, 20.242], [10.446, 0.17, 20.11], [6.982, 7.297, 23.3], [1.418, 3.562, 22.517], [5.279, 7.319, 24.519], [10.498, 3.487, 24.105], [2.078, 2.579, 17.547], [6.304, 0.024, 16.356], [3.038, 6.628, 16.768], [0.152, 7.324, 20.924], [1.307, 1.112, 18.78], [8.255, 1.311, 21.788], [8.114, 10.255, 19.313], [9.575, 9.077, 23.921], [2.714, 3.529, 20.878], [6.519, 3.993, 18.881], [5.598, 5.838, 19.354], [8.818, 1.618, 19.893], [8.041, 8.055, 24.693], [8.327, 6.179, 22.155], [9.19, 5.106, 23.68], [5.707, 1.953, 22.693], [4.252, 1.835, 20.176], [2.731, 2.113, 23.044], [4.91, 5.393, 22.271], [5.612, 0.377, 20.563], [2.346, 5.019, 23.523], [2.995, 10.496, 24.285], [8.499, 9.01, 22.211], [6.402, 3.875, 22.538], [2.207, 10.4, 13.848], [3.246, 9.409, 22.027], [2.863, 5.482, 18.535], [10.274, 6.766, 24.166], [4.19, 8.933, 23.755], [0.712, 8.67, 16.69], [3.824, 3.368, 16.853], [4.648, 3.654, 24.6], [5.508, 0.014, 24.246], [8.035, 3.293, 23.584], [5.878, 4.081, 16.835], [8.186, 5.036, 18.366], [9.063, 5.556, 20.306], [2.514, 0.83, 20.416], [9.402, 1.798, 23.462], [1.584, 10.416, 17.233], [0.222, 0.349, 24.073], [8.225, 7.337, 19.714], [6.323, 0.19, 18.336], [6.844, 0.113, 22.62], [1.342, 6.844, 19.274], [7.206, 2.069, 18.698], [2.893, 7.347, 23.981], [1.704, 0.217, 22.552], [2.821, 8.057, 18.358], [1.31, 6.824, 22.774], [5.815, 8.768, 22.352], [0.334, 1.887, 21.99], [0.029, 5.034, 22.05], [0.852, 8.793, 22.889], [5.473, 3.496, 20.752], [9.916, 3.886, 14.85], [0.924, 6.582, 17.025], [2.84, 4.802, 15.93], [3.036, 2.068, 12.773], [4.329, 8.6, 20.166], [3.055, 8.436, 12.721], [0.049, 8.394, 18.598], [3.79, 10.39, 15.983], [0.34, 4.221, 17.041], [1.533, 0.513, 11.345], [7.094, 7.033, 17.685], [2.416, 8.216, 15.574], [7.828, 9.934, 14.584], [4.35, 0.817, 18.314], [9.692, 9.163, 15.657], [6.322, 3.425, 14.579], [5.863, 8.769, 18.526], [8.293, 1.88, 14.599], [0.224, 5.179, 19.26], [6.214, 6.671, 11.584]]}, "structure_after_r2SCAN": {"cell_angstrom": [10.5, 10.5, 30.0], "elements": "O O O Si O O Si Si O O O O O O Si O O Si Si O O O Si O O Si Si Si Si O O O Si Si O O O O O O O O O Si O Si O O O O O O Si Si Si O Si O Si O Si O O Si O Si Si O O O O O O O Hf Hf O O O Hf O O O Hf O Hf Hf O O O O Hf O Hf O O Hf O Hf O Hf O O Hf O Hf O O O O O O Hf O O O O Hf Hf Hf O O O O O Hf O Hf O O O Hf Hf Hf O O Hf O Hf O O O O O O O O O La Ac O La La O La O Ac O O La O O O La", "tags": "01010100010011000111100111110000001010000111001100110011100000001111001121211112211112222111111121111222212212222111221122211112121121122122112111111111111111111111", "positions_angstrom": [[1.491, 1.993, 8.93], [2.143, 4.274, 10.263], [9.067, 2.102, 5.424], [5.758, 7.08, 14.619], [9.126, 8.83, 7.581], [3.408, 5.988, 11.92], [10.117, 4.784, 8.305], [3.852, 3.66, 6.593], [1.049, 8.034, 7.648], [2.318, 7.042, 9.81], [8.272, 7.332, 5.581], [5.706, 0.946, 8.151], [7.435, 2.121, 9.919], [0.413, 10.093, 9.115], [5.2, 6.271, 7.207], [8.322, 10.027, 5.386], [3.523, 3.583, 8.153], [0.726, 0.928, 9.936], [9.59, 2.651, 13.759], [0.768, 6.222, 11.614], [4.861, 8.237, 13.899], [2.605, 4.09, 5.68], [10.39, 8.672, 8.584], [9.857, 1.575, 10.459], [8.424, 6.381, 11.442], [8.468, 1.933, 11.182], [6.572, 10.191, 11.391], [9.843, 6.354, 10.747], [1.323, 4.971, 6.055], [8.034, 4.657, 5.778], [4.728, 7.453, 6.201], [4.507, 6.543, 8.655], [7.152, 0.854, 8.902], [3.943, 8.838, 6.497], [5.167, 0.475, 11.708], [4.949, 4.838, 6.503], [9.966, 4.949, 9.872], [9.481, 3.463, 7.601], [6.614, 1.457, 5.705], [8.233, 0.871, 7.683], [0.058, 4.29, 5.315], [7.012, 10.034, 9.819], [0.454, 1.824, 13.333], [3.681, 7.8, 9.3], [1.112, 4.947, 7.683], [1.286, 8.006, 6.036], [7.805, 0.66, 11.992], [3.868, 2.237, 10.252], [4.82, 10.1, 6.07], [6.773, 6.34, 7.468], [8.787, 3.055, 12.313], [10.036, 7.716, 9.838], [9.26, 3.594, 5.984], [5.319, 1.043, 6.56], [2.732, 3.014, 9.415], [5.012, 6.673, 16.012], [4.47, 2.001, 11.746], [9.29, 6.03, 7.666], [9.034, 8.709, 5.957], [0.013, 8.662, 5.307], [8.076, 6.075, 6.584], [2.578, 8.879, 5.647], [1.52, 6.485, 5.558], [8.101, 0.973, 6.06], [5.977, 5.788, 13.642], [2.21, 5.766, 10.889], [1.826, 1.124, 12.819], [4.428, 8.325, 10.616], [3.565, 8.89, 8.076], [4.25, 2.17, 6.164], [5.563, 3.017, 12.291], [6.822, 8.824, 12.158], [6.975, 5.084, 23.66], [10.31, 2.075, 18.342], [4.263, 5.322, 23.76], [3.988, 4.733, 19.926], [4.58, 1.947, 15.206], [4.512, 3.056, 18.477], [7.216, 7.562, 15.124], [4.38, 1.419, 23.799], [8.287, -0.03, 23.802], [2.764, 6.326, 20.613], [8.045, 3.561, 20.402], [9.484, 8.601, 19.924], [10.553, -0.116, 19.808], [7.044, 7.012, 22.973], [1.481, 3.278, 22.19], [5.341, 7.034, 24.192], [10.561, 3.202, 23.779], [2.22, 2.288, 17.226], [6.326, -0.225, 16.102], [3.083, 6.374, 16.438], [0.225, 7.044, 20.606], [1.411, 0.857, 18.477], [8.323, 1.022, 21.464], [8.229, 9.99, 18.978], [9.637, 8.792, 23.595], [2.797, 3.241, 20.553], [6.615, 3.7, 18.593], [5.689, 5.539, 19.082], [8.928, 1.34, 19.585], [8.104, 7.77, 24.366], [8.39, 5.895, 21.828], [9.253, 4.821, 23.353], [5.77, 1.668, 22.366], [4.33, 1.559, 19.89], [2.794, 1.828, 22.717], [4.973, 5.109, 21.945], [5.717, 0.11, 20.279], [2.409, 4.734, 23.196], [3.058, 10.211, 23.959], [8.562, 8.725, 21.884], [6.465, 3.59, 22.211], [2.294, 10.413, 13.765], [3.292, 9.118, 21.716], [2.962, 5.196, 18.19], [10.336, 6.481, 23.839], [4.252, 8.648, 23.429], [0.802, 8.412, 16.394], [3.91, 3.2, 16.553], [4.71, 3.369, 24.274], [5.571, -0.271, 23.919], [8.098, 3.009, 23.258], [5.955, 3.966, 16.572], [8.288, 4.74, 18.072], [9.145, 5.285, 19.991], [2.597, 0.546, 20.13], [9.464, 1.514, 23.136], [1.659, 10.143, 16.958], [0.285, 0.064, 23.746], [8.318, 7.059, 19.396], [6.411, -0.08, 18.066], [6.907, -0.171, 22.293], [1.415, 6.579, 18.961], [7.308, 1.79, 18.39], [2.956, 7.062, 23.655], [1.766, -0.068, 22.226], [2.877, 7.791, 18.032], [1.373, 6.539, 22.448], [5.878, 8.483, 22.026], [0.381, 1.623, 21.65], [0.098, 4.753, 21.723], [0.915, 8.508, 22.562], [5.555, 3.212, 20.44], [9.888, 3.903, 14.688], [0.993, 6.324, 16.745], [2.887, 4.576, 15.584], [3.111, 2.087, 12.661], [4.366, 8.372, 19.828], [2.743, 8.242, 12.705], [0.097, 8.12, 18.282], [3.887, 10.253, 15.729], [0.437, 3.966, 16.791], [1.55, 0.494, 11.294], [7.118, 6.713, 17.404], [2.445, 7.942, 15.217], [7.962, 9.77, 14.361], [4.414, 0.48, 18.079], [9.915, 8.882, 15.204], [6.491, 3.35, 14.352], [5.987, 8.496, 18.287], [8.446, 1.759, 14.5], [0.325, 4.907, 18.971], [6.13, 6.667, 11.501]]}, "run_times": ["melt and quench of 2 cells with the learned potential PET-MAD, 64 runs (164 atoms): 1,995 to 6,386 s each on 4 vCPUs (AMD EPYC, Intel Xeon).", "r²SCAN relaxation, 128 runs (164 atoms): 280 to 3,078 s each on 16 vCPUs (AMD EPYC, Intel Xeon).", "HSE06 single point, 4 runs (164 atoms): 790 to 1,304 s each on 16 vCPUs (AMD EPYC, Intel Xeon)."]}